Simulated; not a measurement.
{"formula": "Ba4MgCd", "space_group": "P4/mmm", "property": "electric field gradients and quadrupole couplings", "method": {"name": "r²SCAN", "program": "dft", "known_error": "In our tests on 74 crystals, 83 quadrupole couplings of various elements lay typically 10% from the measured ones, and within 25% four times in five, though small ones can be far off."}, "notes": ["The gradients are for atoms at rest. Vzz is the tensor's principal value of largest size. A coupling is the size of eQVzz/h, for the isotope's tabulated quadrupole moment Q (Stone, IAEA, INDC(NDS)-0833, 2021). A site's number counts its element's sites in the structure's order."], "caution": "Some of these results are doubtful; see the notes after them.", "structure": {"cell": {"a": 4.335, "c": 15.607}, "sites": [["Ba", "2g", 0, 0, 0.3731], ["Ba", "2h", 0.5, 0.5, 0.1382], ["Mg", "1a", 0, 0, 0], ["Cd", "1d", 0.5, 0.5, 0.5]], "relaxed_in": "r²SCAN", "starting_structure": "a calculated one from the Open Quantum Materials Database"}, "values": {"sites": {"Ba1": {"Vzz_1e21_V_per_m2": 1.46, "asymmetry": 0.0, "isotope": "137Ba", "quadrupole_coupling_size_MHz": 8.3, "highest_NQR_line_MHz": 4.15}, "Ba2": {"Vzz_1e21_V_per_m2": -1.42, "asymmetry": 0.0, "isotope": "137Ba", "quadrupole_coupling_size_MHz": 8.13, "highest_NQR_line_MHz": 4.07}, "Mg": {"Vzz_1e21_V_per_m2": 0.3, "asymmetry": 0.0, "Vzz_axis": "along c", "isotope": "25Mg", "quadrupole_coupling_size_MHz": 1.43, "highest_NQR_line_MHz": 0.43}, "Cd": {"Vzz_1e21_V_per_m2": 1.25, "asymmetry": 0.0}}}, "ground_state": {"method": "r²SCAN", "program": "dft", "energy_above_hull_meV_per_atom": 4, "magnetic_order": "none"}, "notes_on_the_results": {"notes": ["At Ba1, Ba2 and Cd, a coarser mesh of k-points may change the gradient by up to a quarter, or by 0.04 × 10²¹ V/m² where it is small."]}, "run_times": {"this_property": ["r²SCAN single point with electric field gradients (6 atoms, 1,350 k-points): 10 s on 16 vCPUs (Intel Xeon).", "r²SCAN single point with electric field gradients (6 atoms, 676 k-points): 24 s on 4 vCPUs (Intel Xeon).", "Together these used 4.3 vCPU-minutes."]}}